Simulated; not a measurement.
{"formula": "TmIr2", "space_group": "Fd-3m", "property": "surface energy and work function", "of": {"face": "(1 0 0)", "termination": "half a plane of Tm, with 2 Ir at 0.93 Å beneath it as cut"}, "method": {"name": "r²SCAN on a slab", "program": "our DFT code", "known_error": "In our r²SCAN tests, work functions were 0.2 eV too low on average and up to 0.7 (37 faces of 16 crystals), and five elements' mean surface energies within 21% of measurement; compounds' are untested."}, "notes": ["The surface stress is rough: in our test on one face of a metal, it went from 0.8 to 1.9 N/m with the mesh and the thickness.", "The cut leaves half of one plane on each side, and a face that ends in a whole plane can have very different values.", "The cut breaks 35.8 Tm–Ir (3.10 Å), 14.3 Ir–Ir (2.64 Å) and 7.2 Tm–Tm (3.24 Å) bonds per nm², for the two new faces together.", "The slab is bare and stoichiometric. A learned potential (PET-OMat) chose its cut and starting positions, from which r²SCAN relaxed it. A reconstruction may have been missed, and no other thickness was tried.", "The values leave out spin–orbit coupling.", "The remaining notes are on the crystal's structure and ground state.", "A real form can lie above another if it is made at high pressure or temperature. DFT can also misrank two forms, as r²SCAN puts rutile above anatase, and hcp Co above bcc.", "Tm is calculated as trivalent, with its 4f electrons held in the core, so their moment and levels are left out. Its PAW file is pslibrary's, regenerated with an added f projector that was set by agreement with VASP.", "The ground state's values with spin–orbit coupling are our DFT code's without it, plus the changes that VASP finds in r²SCAN, since our DFT code can't add it with our PAW files that hold 4f electrons in the core."], "caution": "The crystal's structure or ground state is in some doubt; see the notes after the results.", "structure": {"origin_choice": 2, "cell": {"a": 7.478}, "sites": [["Tm", "8a", 0.125, 0.125, 0.125], ["Ir", "16d", 0.5, 0.5, 0.5]], "relaxed_in": "r²SCAN", "starting_structure": "a measured one from the Crystallography Open Database", "slab": {"atoms": 48, "thickness_A": 15.0, "surface_cell": {"a": 7.48, "b": 7.48, "gamma": 90.0}}}, "values": {"surface_energy_J_per_m2": 2.17, "work_function_eV": 3.96, "tensile_surface_stress_averaged_over_directions_N_per_m": 1.9, "outer_atoms_move_out_from_slab_middle_A": {"Tm": -0.24}}, "ground_state": {"method": "r²SCAN", "program": "our DFT code", "energy_above_hull_meV_per_atom": 14, "magnetic_order_without_4f_moments": "none"}, "notes_on_the_results": {"notes": ["Another cut of this face gives 2.29 J/m², as the mean of its two sides.", "Another cut of this face gives 2.26 J/m².", "The remaining notes are on the crystal's structure and ground state.", "The crystal lies 14 meV per atom above another structure of this formula, one from OQMD in space group P6_3/mmc.", "Spin–orbit coupling takes the ground state's density of states at the Fermi level from 0.54 to 0.65 per eV per atom."]}, "run_times": {"this_property": ["The learned potential PET-OMat, first guess at the structure, which DFT may not use (6 atoms): 8 s on 4 vCPUs (Intel Xeon).", "The learned potential PET-OMat, screening and relaxations of candidate slabs, 3 runs (at most 112 atoms): from 40 s (1 face) to 2.0 min (7 faces) on 16 vCPUs, summing to 3.4 min.", "Our DFT code, r²SCAN relaxation in a fixed cell, 6 runs (cell with vacuum): from 31 s (24 atoms, 49 k-points, 5 steps) to 1.7 min (30 atoms, 28 k-points, 6 steps) on 16 vCPUs (AMD EPYC), summing to 7.2 min.", "Our DFT code, r²SCAN single point, 7 runs: from 33 s (24 atoms, 121 k-points, cell with vacuum) to 1.8 min (30 atoms, 66 k-points, cell with vacuum) on 16 vCPUs (AMD EPYC), summing to 8.5 min.", "Our DFT code, r²SCAN single point, 2 runs (6 atoms): 55 s (1,936 k-points) and 91 s (1,914 k-points) on 4 vCPUs (AMD EPYC).", "Our DFT code, r²SCAN relaxation in a fixed cell, 2 runs (cell with vacuum, 6 steps): 2.0 min (60 atoms, 21 k-points) and 2.1 min (48 atoms, 28 k-points) on 16 vCPUs.", "Our DFT code, r²SCAN single point (60 atoms, 44 k-points, cell with vacuum): 7 s on one H100 GPU.", "Our DFT code, r²SCAN single point, 2 runs: 3.5 min (12 atoms, 1,276 k-points) and 5.8 min (48 atoms, 66 k-points, cell with vacuum) on 16 vCPUs (Intel Xeon).", "Our DFT code, r²SCAN single point, 3 runs: from 32 s (6 atoms, 2,178 k-points) to 5.2 min (12 atoms, 1,056 k-points) on 4 vCPUs, summing to 7.5 min.", "Together these used 9.4 vCPU-hours and 7 s of an H100.", "These runs were for 8 cuts of its faces together."]}}